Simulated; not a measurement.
{"formula": "SiC", "space_group": "P6_3mc", "property": "a dopant's or impurity's charge states, levels and formation energy", "of": {"defect": "Cl on C's site", "site": ["C", "2b", "1/3", "2/3", 0.4381]}, "series": ["Guests on C's site in SiC (P6_3mc)", "Cl on C's site in different crystals"], "results": {"r²SCAN": {"method": {"name": "r²SCAN supercell at one k-point, searched from several starting structures in PBEsol, corrected for its size, and set against HSE06's band edges, with the energies of the states that are stable or nearly so from a larger supercell of 184 atoms", "program": "VASP 6.6.1 for the supercells and the alignment of the band edges, and our DFT code for the host's permittivities, gap in HSE06 and competing phases, with our own scripts for the search, the relaxations and the size correction", "known_error": "As it's run here, against 16 measured levels of s and p elements on a site (12 in Si or Ge), this method was 0.09 eV off on average, or 7% of the gap (34% at worst), where guessing mid-gap is 31% off. That passed our mark. It gave no value for 2 more. The tests of the method as it's run here weren't blind: the calculation, and our rules for which values count, were refined after results on those cases had been seen, though nothing was fitted to them. Formation energies were checked only for 8 interstitial 3d metals in Si, and were 0.43 eV (16%) from measured ones on average, and mostly too low.", "formation_energies": "They are VASP's, all lowered by 0.11 eV, which is our DFT code's difference from it on single points at a charge of +3, each with its own elements. That is because VASP's PAW files here are lighter."}, "values": {"host_band_gap_in_HSE06_eV": 3.14, "stable_charges": null, "transition_levels": [{"charges": "+3/+2", "above_valence_band_eV": null, "below_conduction_band_eV": null}], "formation_energy_with_fermi_level_at_valence_band_top_eV": {"+3": 1.25, "+2": null}, "formation_energy_with_fermi_level_in_mid_gap_eV": 5.96, "growth_for_these_energies": {"favours_the_defect": "most", "chemical_potentials_from_elements_at_0_K_eV": {"Cl": -1.8, "C": -0.59}, "in_equilibrium_with": ["elemental Si", "solid SiCl₄ from the Materials Project"]}, "unpaired_electrons": {"+3": 0, "+2": 1}}, "bader_charges": {"method": "Bader's partition of r²SCAN's density in our DFT code, on VASP's structures and spins, in units of e. They are usually much smaller than formal charges.", "by_the_cell's_charge": {"+3": {"guest": -0.94, "atom_that_it_replaces": -2.89, "nearest_neighbours": [{"element": "Si", "count": 4, "mean_charge": 2.87, "in_the_perfect_crystal": 2.89}]}, "0": {"guest": -0.88, "atom_that_it_replaces": -2.89, "nearest_neighbours": [{"element": "Si", "count": 4, "mean_charge": 2.63, "in_the_perfect_crystal": 2.89}]}, "−1": {"guest": -0.9, "atom_that_it_replaces": -2.89, "nearest_neighbours": [{"element": "Si", "count": 4, "mean_charge": 2.47, "in_the_perfect_crystal": 2.89}]}}}, "second_code": {"method": "Our DFT code repeated the stable states in r²SCAN as single points on VASP's structures and spins, with its own PAW files and its own energies of the elements. It then searched each for a lower electronic state, with the spin free and the atoms held. The structures, the band edges, any change in a larger supercell and any hydrogen-like estimate are taken from the first calculation, so those aren't checked. For a localised carrier only the closed shell at its structure was repeated, since its energy is taken from that.", "formation_energy_from_the_elements_in_mid_gap": {"VASP_eV": 4.86, "dft_eV": 4.75, "difference_as_percent": -2.2}, "search_by_charge": {"+3": "It found no state more than 0.05 eV lower.", "0": "It found no state more than 0.05 eV lower.", "−1": "It found no state more than 0.05 eV lower."}}}, "HSE06": {"method": {"name": "HSE06 supercell at one k-point, with the atoms relaxed from where r²SCAN left them after a search in PBEsol, and corrected for its size, with r²SCAN's changes of energy in a larger supercell of 184 atoms", "program": "Our DFT code, after the semilocal runs in VASP 6.6.1, with our own scripts for the search, the relaxations and the size correction", "known_error": "As it's run here, against 18 measured levels of s and p elements on a site (13 in Si or Ge), this method was 0.08 eV off on average, or 9% of the gap (36% at worst), and mostly too high, where guessing mid-gap is 32% off. That passed our mark. The tests of the method as it's run here weren't blind: the calculation, and our rules for which values count, were refined after results on those cases had been seen, though nothing was fitted to them."}, "values": {"host_band_gap_eV": 3.14, "stable_charges": null, "transition_levels": [{"charges": "+3/+2", "above_valence_band_eV": 1.81, "below_conduction_band_eV": 1.33}, {"charges": "+2/0", "above_valence_band_eV": null, "below_conduction_band_eV": null}, {"charges": "0/-1", "above_valence_band_eV": 2.79, "below_conduction_band_eV": 0.35}], "capture_of_a_carrier": {"charge_before": 2, "captures": "hole", "zero_phonon_line_eV": 1.81, "relaxation_energy_eV": 0.63, "mean_phonon_energy_meV": 71, "huang_rhys_factor": 8.9, "classical_barrier_to_nonradiative_capture_eV": 0.54, "emission_peak_if_radiative_eV": 1.17, "emission_width_at_300_K_eV": 0.53}}}, "DD-RSH-CAM": {"method": {"name": "DD-RSH-CAM supercell at one k-point, with the atoms relaxed from where r²SCAN left them after a search in PBEsol, and corrected for its size, with r²SCAN's changes of energy in a larger supercell of 184 atoms", "program": "Our DFT code, after the semilocal runs in VASP 6.6.1, with our own scripts for the search, the relaxations and the size correction", "known_error": "As it's run here, against 16 measured levels of s and p elements on a site (13 in Si or Ge), this method was 0.10 eV off on average, or 10% of the gap (42% at worst), and mostly too high, where guessing mid-gap is 31% off. That passed our mark. It gave no value for 2 more. The tests of the method as it's run here weren't blind: the calculation, and our rules for which values count, were refined after results on those cases had been seen, though nothing was fitted to them."}, "values": {"host_band_gap_eV": 3.34, "stable_charges": null, "transition_levels": [{"charges": "+3/+2", "above_valence_band_eV": 1.91, "below_conduction_band_eV": 1.43}, {"charges": "+2/0", "above_valence_band_eV": null, "below_conduction_band_eV": null}, {"charges": "0/-1", "above_valence_band_eV": 2.94, "below_conduction_band_eV": 0.4}]}}}, "formation_energy_from_the_elements_in_mid_gap": {"about": "The guest comes from its element at 0 K, and any atom that it replaces returns to its own, so no compound limits their chemical potentials. The Fermi level is in the middle of HSE06's gap, and each method has its own lowest charge there. The elements have r²SCAN's structures and magnetic orders in each method, but for weak moments and moves worth under 0.05 eV, and any change that r²SCAN found in a larger supercell is added in each. Unless it's noted otherwise, the r²SCAN and rev-vdW-DF2 values are VASP's, shifted by our DFT code's difference from it on single points in r²SCAN. The HSE06 value comes from the same code and supercells as its levels, with no dispersion forces. The rev-vdW-DF2 value comes from single points in VASP on r²SCAN's structures and spins, at each charge within 0.5 eV of the lowest in r²SCAN. HSE06's and rev-vdW-DF2's formation energies haven't been checked against measurements.", "r²SCAN": {"program": "VASP, shifted towards our DFT code", "charge": 3, "energy_eV": 4.75}, "HSE06": {"no_value": "It isn't settled in this method."}, "rev-vdW-DF2": {"program": "VASP, shifted towards our DFT code", "charge": 3, "energy_eV": 4.7}, "agreement": {"on_the_sign": "they agree", "spread_eV": 0.05, "spread_as_percent_of_the_mean_size": 1}}, "explaining_quantities": {"about": "These are for the first supercell, and the charges that came out stable, except those whose energy is only an estimate. Each functional relaxes from the last one's structure, and stops once it's predicted to gain under 8 meV more (16 in r²SCAN, after its first step), so distances may be a few hundredths of an Å off its own minimum, or still the last one's. One k-point can split bonds that should be equal, by as much as 6% for a soft centre in a narrow gap, and so a splitting of that size doesn't show a real distortion. A guest's move off its site may be false too. Orbitals are Kohn–Sham ones at the supercell's one k-point, which misses the band edges, and count from that functional's own valence-band top with no correction for the cell's charge, so they aren't transition levels. The nearest atoms needn't all be bonded.", "host_band_edges_on_r²SCAN's_structure_with_the_mean_potentials_aligned": {"r²SCAN": {"valence_band_top_eV": 0.0, "conduction_band_bottom_eV": 2.61}, "HSE06": {"valence_band_top_eV": -0.48, "conduction_band_bottom_eV": 2.66}}, "host_static_permittivity_in_r²SCAN_principal_values": [9.8, 9.8, 10.4], "r²SCAN": {"moments_and_shares": "within VASP's atomic spheres", "nearest_atoms_of_the_replaced_atom_Å": {"Si": [1.88, 1.88, 1.88, 1.89]}, "by_charge": {"+3": {"is_settled": false, "no_atom_moved_in_this_functional": true, "nearest_atoms_Å": {"Si": [2.28, 2.28, 2.29, 2.29]}, "guest_off_its_site_Å": 0.01, "largest_move_of_a_host_atom_Å": 0.41, "the_cell's_moment_μB": 0, "highest_filled_orbital": {"eV": -0.32, "percent_on_the_guest": 0}, "lowest_empty_orbital": {"eV": 2.18, "percent_on_the_guest": 5}}, "+2": {"is_settled": false, "nearest_atoms_Å": {"Si": [2.26, 2.26, 2.27, 2.48]}, "guest_off_its_site_Å": 0.01, "largest_move_of_a_host_atom_Å": 0.6, "percent_of_the_trapped_carrier_on_the_guest": 3}, "0": {"is_settled": false, "nearest_atoms_Å": {"Si": [2.26, 2.38, 2.39, 2.5]}, "guest_off_its_site_Å": 0.02, "largest_move_of_a_host_atom_Å": 0.59, "the_cell's_moment_μB": 1, "moment_on_the_guest_μB": 0.01, "highest_filled_orbital": {"eV": 1.99, "percent_on_the_guest": 4}, "lowest_empty_orbital": {"eV": 2.73, "percent_on_the_guest": 3}}, "-1": {"is_settled": false, "nearest_atoms_Å": {"Si": [2.2, 2.2, 2.59, 2.64]}, "guest_off_its_site_Å": 0.01, "largest_move_of_a_host_atom_Å": 0.74, "the_cell's_moment_μB": 0, "highest_filled_orbital": {"eV": 1.86, "percent_on_the_guest": 2}, "lowest_empty_orbital": {"eV": 2.98, "percent_on_the_guest": 4}}}}, "HSE06": {"moments_and_shares": "Hirshfeld's and Voronoi's, in our DFT code", "nearest_atoms_of_the_replaced_atom_Å": {"Si": [1.88, 1.88, 1.88, 1.89]}, "by_charge": {"+3": {"is_settled": false, "nearest_atoms_Å": {"Si": [2.28, 2.28, 2.28, 2.29]}, "guest_off_its_site_Å": 0.01, "largest_move_of_a_host_atom_Å": 0.41, "the_cell's_moment_μB": 0, "highest_filled_orbital": {"eV": -0.33, "percent_on_the_guest": 0}, "lowest_empty_orbital": {"eV": 2.75, "percent_on_the_guest": 3}}, "+2": {"is_settled": false, "nearest_atoms_Å": {"Si": [2.26, 2.26, 2.27, 2.48]}, "guest_off_its_site_Å": 0.01, "largest_move_of_a_host_atom_Å": 0.6, "the_cell's_moment_μB": 1, "moment_on_the_guest_μB": 0.02, "highest_filled_orbital": {"eV": 1.92, "percent_on_the_guest": 2}, "lowest_empty_orbital": {"eV": 2.85, "percent_on_the_guest": 2}}, "0": {"is_settled": false, "nearest_atoms_Å": {"Si": [2.22, 2.38, 2.41, 2.5]}, "guest_off_its_site_Å": 0.02, "largest_move_of_a_host_atom_Å": 0.58, "the_cell's_moment_μB": 1, "moment_on_the_guest_μB": 0.02, "highest_filled_orbital": {"eV": 2.29, "percent_on_the_guest": 2}, "lowest_empty_orbital": {"eV": 3.29, "percent_on_the_guest": 2}}, "-1": {"is_settled": false, "no_atom_moved_in_this_functional": true, "nearest_atoms_Å": {"Si": [2.2, 2.2, 2.59, 2.64]}, "guest_off_its_site_Å": 0.01, "largest_move_of_a_host_atom_Å": 0.74, "the_cell's_moment_μB": 0, "highest_filled_orbital": {"eV": 2.06, "percent_on_the_guest": 1}, "lowest_empty_orbital": {"eV": 3.5, "percent_on_the_guest": 3}}}}, "DD-RSH-CAM": {"moments_and_shares": "Hirshfeld's and Voronoi's, in our DFT code", "nearest_atoms_of_the_replaced_atom_Å": {"Si": [1.88, 1.88, 1.88, 1.89]}, "by_charge": {"+3": {"is_settled": false, "nearest_atoms_Å": {"Si": [2.27, 2.27, 2.27, 2.29]}, "guest_off_its_site_Å": 0.01, "largest_move_of_a_host_atom_Å": 0.4, "the_cell's_moment_μB": 0, "highest_filled_orbital": {"eV": -0.33, "percent_on_the_guest": 0}, "lowest_empty_orbital": {"eV": 2.98, "percent_on_the_guest": 3}}, "+2": {"is_settled": false, "nearest_atoms_Å": {"Si": [2.26, 2.26, 2.27, 2.47]}, "guest_off_its_site_Å": 0.01, "largest_move_of_a_host_atom_Å": 0.59, "the_cell's_moment_μB": 1, "moment_on_the_guest_μB": 0.02, "highest_filled_orbital": {"eV": 1.93, "percent_on_the_guest": 2}, "lowest_empty_orbital": {"eV": 3.08, "percent_on_the_guest": 2}}, "0": {"is_settled": false, "nearest_atoms_Å": {"Si": [2.24, 2.35, 2.39, 2.5]}, "guest_off_its_site_Å": 0.03, "largest_move_of_a_host_atom_Å": 0.58, "the_cell's_moment_μB": 1, "moment_on_the_guest_μB": 0.02, "highest_filled_orbital": {"eV": 2.31, "percent_on_the_guest": 2}, "lowest_empty_orbital": {"eV": 3.5, "percent_on_the_guest": 2}}, "-1": {"is_settled": false, "nearest_atoms_Å": {"Si": [2.19, 2.2, 2.58, 2.64]}, "guest_off_its_site_Å": 0.02, "largest_move_of_a_host_atom_Å": 0.73, "the_cell's_moment_μB": 0, "highest_filled_orbital": {"eV": 2.07, "percent_on_the_guest": 1}, "lowest_empty_orbital": {"eV": 3.76, "percent_on_the_guest": 3}}}}}, "structure": {"host": {"relaxed_in": "r²SCAN", "relaxed_by": "our DFT code", "cell": {"a": 3.078, "c": 10.077}, "sites": [["Si", "2a", 0, 0, 0], ["Si", "2b", "1/3", "2/3", 0.2501], ["C", "2a", 0, 0, 0.1874], ["C", "2b", "1/3", "2/3", 0.4381]], "starting_structure": "a calculated one from the Alexandria database"}, "defect_in_r²SCAN": {"supercell_vectors_Å": [[0.0, 0.0, 10.077], [9.233, 5.331, 0.0], [0.0, 10.662, 0.0]], "the_16_nearest_atoms_from_the_guest_by_charge_Å": {"+3, not settled": [["Si", 1.86, 1.07, 0.77], ["Si", -1.87, 1.07, 0.77], ["Si", 0.0, -2.15, 0.77], ["Si", -0.01, 0.0, -2.29], ["C", 1.55, 2.69, 0.0], ["C", 3.1, -0.01, 0.0], ["C", -1.55, 2.69, 0.0], ["C", 1.55, -2.69, 0.0], ["C", -3.11, -0.01, 0.0], ["C", -1.56, -2.69, 0.0], ["C", 1.55, 0.9, -2.54], ["C", 1.54, 0.89, 2.55], ["C", -0.01, -1.8, -2.54], ["C", -1.56, 0.9, -2.54], ["C", -1.55, 0.89, 2.55], ["C", 0.0, -1.79, 2.55]], "+2, not settled": [["Si", 0.0, 0.0, -2.26], ["Si", 1.85, 1.07, 0.75], ["Si", -1.85, 1.07, 0.75], ["Si", 0.01, -2.33, 0.82], ["C", -3.1, 0.0, -0.01], ["C", -1.55, 0.9, 2.54], ["C", 1.56, 0.9, 2.53], ["C", -1.55, 2.7, -0.01], ["C", -1.57, -2.68, -0.02], ["C", 1.56, 2.69, -0.01], ["C", 3.11, 0.01, 0.0], ["C", 0.0, -1.77, 2.56], ["C", 1.58, -2.68, -0.02], ["C", -1.55, 0.9, -2.55], ["C", 0.0, -1.79, -2.56], ["C", 1.56, 0.9, -2.55]], "0, not settled": [["Si", 1.85, 1.07, 0.73], ["Si", 0.02, -2.24, 0.78], ["Si", -1.95, 1.15, 0.78], ["Si", 0.01, 0.0, -2.5], ["C", -1.53, 0.89, 2.54], ["C", 0.01, -1.78, 2.54], ["C", 1.56, 0.9, 2.52], ["C", -3.1, -0.02, -0.03], ["C", -1.56, -2.68, -0.03], ["C", 1.56, 2.7, -0.02], ["C", -1.53, 2.73, -0.03], ["C", 3.12, 0.0, -0.02], ["C", 1.6, -2.69, -0.03], ["C", 0.01, -1.83, -2.56], ["C", -1.58, 0.92, -2.56], ["C", 1.6, 0.92, -2.56]], "-1, not settled": [["Si", 1.8, 1.03, 0.72], ["Si", -1.8, 1.04, 0.73], ["Si", 0.01, -2.45, 0.86], ["Si", 0.01, -0.01, -2.64], ["C", -1.55, 0.89, 2.53], ["C", 1.56, 0.89, 2.52], ["C", -3.1, -0.01, -0.01], ["C", -1.54, 2.69, -0.01], ["C", 1.56, 2.68, -0.01], ["C", 3.11, -0.01, 0.0], ["C", 0.0, -1.77, 2.57], ["C", -1.59, -2.68, -0.03], ["C", -1.59, 0.91, -2.53], ["C", 1.61, -2.69, -0.04], ["C", 1.61, 0.91, -2.53], ["C", 0.01, -1.86, -2.54]]}}}, "notes": {"on all the methods": ["Charges from +3 to −1 were calculated, in a supercell of 96 atoms whose images lie 10.1 Å apart. There, at one mean-value k-point, away from Γ, VASP relaxed 69 defect structures with PBEsol, and then, with r²SCAN, the best at each charge that the defect held. A relaxation stops, often at its first step in the second functional, once it is predicted to gain under 4 meV more in the first or 8 meV in the second (16 after its first step), and that gain is counted. One that runs out of steps may have up to 50 meV left. The size correction (after Kumagai and Oba) uses a static permittivity of 9.8 to 10.4 by axis. Of the structures in PBEsol, 36 began from random distortions on the reported site, at charges of +3, +2, +1, 0 and −1. Where PBEsol left other forms near the best there, the lowest few were relaxed in r²SCAN too. That stage found no clearly lower state that is counted. Each of two sites of C had its own search through the charges. The numbers here are for the site C2, on which the defect costs least in r²SCAN, to within 0.05 eV, at a charge of 0.", "The levels on the other site are only for information, and are from r²SCAN's energies in the first supercell, counted from HSE06's valence-band top. On C1 it costs 0.03 eV more in mid-gap, and has (+3/+2) at 1.53 eV; (+2/+1) unsettled at 2.37 eV; (+1/0) shallow, about 0.048 eV from the conduction-band bottom by a hydrogen-like model.", "Only the nearest neighbours are listed, so longer bonds may be left out.", "An element's sites are numbered in the order in which the structure lists them.", "Every value leaves out spin–orbit coupling, which in r²SCAN hardly changes the host's gap.", "The host was relaxed with its symmetry kept. On a coarser k-mesh that both codes took, VASP's gap with the supercell's PAW files differs from our DFT code's in HSE06 by +0.004 eV (+0.1%), and in DD-RSH-CAM by +0.027 eV (+0.8%).", "DD-RSH-CAM's share of exact exchange comes from the electronic permittivity in r²SCAN, and wasn't made self-consistent. Fitted to the screening in the random-phase approximation on r²SCAN's bands, its inverse range is 1.45 Å⁻¹.", "The search can still miss a lower structure. In 91 settled defects of a random sample, twelve further random starting structures at each charge that they held lowered the least energy at some Fermi level by over 0.1 eV in 11, in r²SCAN's first supercell. The median of those falls was 0.4 eV (17% of the gap), and the largest 1.9 eV. Counting unstable charges too, 27 of 424 states fell by over 0.1 eV. This record's values include no such further random structures.", "To scale any error here, 0.1 eV is 3.2% of this crystal's gap in HSE06. The tests and other runs of ours that the methods' notes cite mostly used earlier builds of the programs."], "on r²SCAN": ["Aligned by the mean electrostatic potential, HSE06's valence-band top lies 0.48 eV below r²SCAN's, and its conduction-band bottom 0.05 eV above r²SCAN's, whose gap is 2.61 eV with the supercell's settings. Unless it is said below, a deep level stays put while those edges move, so its depth changes by that edge's shift.", "With r²SCAN, VASP also relaxed the states that are stable or nearly so in a larger supercell, of 184 atoms whose images lie 13.0 Å apart, and corrected them likewise. That changed their energies by −0.09 eV at +3, −0.03 eV at +2, +0.04 eV at +2 with the electron trapped, +0.29 eV at +1, +0.03 eV at 0 and +0.10 eV at −1. The results include those changes, while the structures are the first cell's. Any other charge takes the change of the nearest one that was repeated without a trapped carrier. Counting from the valence-band top, the first cell alone gave (+3/+2) at 1.53 eV; (+2/+1) unsettled at 2.33 eV; (+1/0) at 2.60 eV; (0/−1) at 2.80 eV. Not all of that is settled. A still larger cell might move (+3/+2) by up to as much again, either way.", "The charges' crossing (+3/0) lies 2.19 eV above the valence-band top.", "At a charge of +3, it has 4 Si at 2.28 Å, where C had 4 Si at 1.89 Å. At a charge of 0, with one unpaired electron and 41% of the atoms' spin on one Si, it has 4 Si at 2.26 to 2.50 Å, where C had 4 Si at 1.89 Å. At a charge of −1, it has 4 Si at 2.20 to 2.64 Å, where C had 4 Si at 1.89 Å, and 2 Si atoms have moved 0.7 Å away from the defect's site. At a charge of +2 the defect has the localised electron. 29% of its orbital is on one Si. The Si's 3 bonds to C, of 1.82 Å, hardly change, and its bond to Cl, of 2.29 Å, lengthens by 0.19 Å. The Si moves 0.20 Å relative to those neighbours.", "The following capture's numbers are only for information, and aren't settled, since the energy of one of its two charges isn't. At a charge of +2 the defect can capture a hole from the valence-band top, which frees 1.66 eV. The atoms then move, by 1.1 amu^½ Å in mass-weighted distance, and give 0.70 eV to phonons, so the emission peaks at 0.96 eV. That relaxation includes its change of +0.19 eV from the first supercell to the larger one in r²SCAN, since that cell changed the two charges' energies unequally. Of the first supercell's 0.51 eV, 0.08 eV is the correction for the cell's size, mostly for the ions' polarisation beyond it. The motion and its forces are only those within the cell. By the forces that set off that motion, the phonons' mean energy is 71 meV, and so the Huang–Rhys factor is 9.9. That makes the band 0.52 eV wide at half its height in the cold, and 0.56 eV at 300 K. The two states' parabolas cross 0.33 eV up, which is the classical barrier to capture without light. Any error in HSE06's gap passes into these energies.", "At a charge of +2 the electron is loosely trapped. In our tests such ones came out up to 1.1 eV deeper than in HSE06, so that charge's energy and levels aren't settled. The closed shell at a charge of +1 came out unstable beside a stable open one, from whose structure it may not have been started. So a lower form or spin of it may have been missed, and its energy and levels aren't settled. Whether a charge more negative than +2 is stable isn't known, since that turns on an energy that this method can't give.", "These numbers aren't settled, and are only for information. The charges that came out stable are +3, +2, 0 and −1. With the Fermi level at the valence-band top, the formation energy came out at 2.92 eV at a charge of +2, 5.49 eV at +1, 7.83 eV at 0 and 10.70 eV at −1. A localised carrier's energy is from an orbital of the distorted cell without it, and moves with its band edge from r²SCAN to HSE06. Counted from the valence-band top, the runs put the level (+3/+2) at 1.66 eV, the level (+2/0) at 2.46 eV and the level (0/−1) at 2.87 eV.", "Cl₂ is taken as no richer than at 1000 K and 1 bar, and all else is at 0 K.", "The supercell's shape and volume were held, and the strain around this Cl reaches its images, so the formation energies may be too high or too low.", "The size correction reaches 2.1 eV in the first supercell, so the energy at a charge of +3 is less sure. HSE06 often makes so wide a gap too narrow, by a few tenths of an eV or, in the widest, by over 2 eV, so levels may lie further from one edge or both than is given, and one just inside the true gap may be missed. The edges' error also passes into the formation energies of charged states, and of those with a shallow or localised carrier.", "The chemical potentials rest on energies at 0 K in r²SCAN, by our DFT code, of the elements, the host and any competing phases, each relaxed within its symmetry and searched for lower magnetic states in small cells. Those phases were picked from lists of known and predicted crystals by earlier calculations and learned potentials' estimates, so one may have been missed. Unmeasured cells that seem to be only the host with a little of the guest weren't counted.", "The potentials depend on a compound that is made of molecules, and is counted as a solid at 0 K. If it's a gas in a real growth, the defect's cost could differ by an eV or more."], "on HSE06": ["Our DFT code then relaxed the perfect cell and seven of the defect's structures in HSE06, on the same lattice. The perfect cell's atoms hardly moved. The valence-band top and the gap of 3.14 eV are HSE06's by our DFT code for the crystal's own cell, whose atoms were relaxed likewise, but on a k-mesh and with its symmetry kept. That hardly changed the gap.", "The study in r²SCAN has these doubts. At a charge of +2 the electron is loosely trapped. In our tests such ones came out up to 1.1 eV deeper than in HSE06, so that charge's energy and levels aren't settled. The closed shell at a charge of +1 came out unstable beside a stable open one, from whose structure it may not have been started. So a lower form or spin of it may have been missed, and its energy and levels aren't settled. Whether a charge more negative than +2 is stable isn't known, since that turns on an energy that this method can't give. The hybrid started only from its structures, so a level beside a charge of +1 isn't settled here either.", "At each structure's end our DFT code searched for a lower electronic state, with the net spin free. The atoms were held in that search, so it can miss a state that is lower only once they have moved. For the states that count it found none more than 0.03 eV lower.", "With r²SCAN, VASP also relaxed the states that are stable or nearly so in a larger supercell, of 184 atoms whose images lie 13.0 Å apart, and corrected them likewise. That changed their energies by −0.09 eV at +3, +0.04 eV at +2, +0.29 eV at +1, +0.03 eV at 0 and +0.10 eV at −1. HSE06 wasn't run in that cell, and its energies at those charges are given the same changes. A still larger cell might move a level by up to as much again, either way. Any other charge takes the change of the nearest one that was repeated without a trapped carrier. Where its own electron is spread and not trapped, that state takes the change of the one without it.", "As the Fermi level rises through the gap, the defect's charge seems to go from +3 to +2, then 0, then −1. (+3/+2) lies 1.81 eV above the valence-band top and 1.33 eV below the conduction-band bottom. (+2/0) isn't settled, and came out 2.35 eV above the valence-band top and 0.79 eV below the conduction-band bottom. It takes more than one electron at once, but there the charge +1 lies 0.04 eV higher, so near that a negative U isn't shown. (0/−1) lies 2.79 eV above the valence-band top and 0.35 eV below the conduction-band bottom.", "Counting from the valence-band top, the study from r²SCAN's energies, in the same gap, has (+3/+2) at 1.66 eV; (+2/0) unsettled at 2.46 eV; (0/−1) at 2.87 eV. That study's energy at a charge of +2 isn't plain r²SCAN's, whose self-interaction tends to spread a carrier. The trapped electron's energy is taken from its orbital, as calculated in the same structure without that carrier. Not all of that study's levels are settled.", "At a charge of +3, it has 4 Si at 2.28 Å, where C had 4 Si at 1.89 Å. At a charge of +2, with one unpaired electron, it has 4 Si at 2.26 to 2.48 Å, where C had 4 Si at 1.89 Å. At a charge of 0, with one unpaired electron and 32% of the atoms' spin on three Si, it has 4 Si at 2.22 to 2.50 Å, where C had 4 Si at 1.89 Å. At a charge of −1, it has 4 Si at 2.20 to 2.64 Å, where C had 4 Si at 1.89 Å, and 2 Si atoms have moved 0.7 Å away from the defect's site.", "The defect's own relaxation in HSE06 gained 0.00 eV at +3, 0.00 eV at +2, 0.01 eV at +1, 0.02 eV at 0 and 0.00 eV at −1. With self-interaction taken out, the study in r²SCAN traps an electron 1.48 eV from the conduction-band bottom, at a charge of +2. Methods can differ by half an eV or more on such a carrier, even on one structure.", "At a charge of +2 the defect can capture a hole from the valence-band top, which frees 1.81 eV. The atoms then move, by 1.2 amu^½ Å in mass-weighted distance, and give 0.63 eV to phonons, so the emission peaks at 1.17 eV. That relaxation includes its change of +0.19 eV from the first supercell to the larger one in r²SCAN, since that cell changed the two charges' energies unequally. Of the first supercell's 0.44 eV, 0.05 eV is the correction for the cell's size, mostly for the ions' polarisation beyond it. The motion and its forces are only those within the cell. By the forces that set off that motion, the phonons' mean energy is 71 meV, and so the Huang–Rhys factor is 8.9. That makes the band 0.50 eV wide at half its height in the cold, and 0.53 eV at 300 K. The two states' parabolas cross 0.54 eV up, which is the classical barrier to capture without light. Any error in HSE06's gap passes into these energies. Stiff modes rule the phonons' mean energy, so the Huang–Rhys factor is a lower bound. This hybrid's light, as it's calculated here, wasn't checked against measurement.", "HSE06 often makes so wide a gap too narrow, by a few tenths of an eV or, in the widest, by over 2 eV, so levels may lie further from one edge or both than is given, and one just inside the true gap may be missed."], "on DD-RSH-CAM": ["Our DFT code then relaxed the perfect cell and seven of the defect's structures in DD-RSH-CAM, on the same lattice. The perfect cell's atoms hardly moved. The valence-band top and the gap of 3.34 eV are DD-RSH-CAM's by our DFT code for the crystal's own cell, whose atoms were relaxed likewise, but on a k-mesh and with its symmetry kept. That hardly changed the gap. DD-RSH-CAM's share of exact exchange falls from 100% at short range to 15% at long range, which is the inverse of the crystal's electronic permittivity, and is half way between at 0.3 Å.", "The study in r²SCAN has these doubts. At a charge of +2 the electron is loosely trapped. In our tests such ones came out up to 1.1 eV deeper than in HSE06, so that charge's energy and levels aren't settled. The closed shell at a charge of +1 came out unstable beside a stable open one, from whose structure it may not have been started. So a lower form or spin of it may have been missed, and its energy and levels aren't settled. Whether a charge more negative than +2 is stable isn't known, since that turns on an energy that this method can't give. The hybrid started only from its structures, so a level beside a charge of +1 isn't settled here either.", "At each structure's end our DFT code searched for a lower electronic state, with the net spin free. The atoms were held in that search, so it can miss a state that is lower only once they have moved. For the states that count it found none more than 0.03 eV lower.", "With r²SCAN, VASP also relaxed the states that are stable or nearly so in a larger supercell, of 184 atoms whose images lie 13.0 Å apart, and corrected them likewise. That changed their energies by −0.09 eV at +3, +0.04 eV at +2, +0.29 eV at +1, +0.03 eV at 0 and +0.10 eV at −1. DD-RSH-CAM wasn't run in that cell, and its energies at those charges are given the same changes. A still larger cell might move a level by up to as much again, either way. Any other charge takes the change of the nearest one that was repeated without a trapped carrier. Where its own electron is spread and not trapped, that state takes the change of the one without it.", "It takes more than one electron at once, but there the charge +1 lies 0.01 eV higher, so near that a negative U isn't shown. (0/−1) lies 2.94 eV above the valence-band top and 0.40 eV below the conduction-band bottom.", "Counting from the valence-band top, the study from r²SCAN's energies, in HSE06's gap of 3.1 eV, has (+3/+2) at 1.66 eV; (+2/0) unsettled at 2.46 eV; (0/−1) at 2.87 eV. That puts (+3/+2) 1.48 eV and (0/−1) 0.27 eV below HSE06's conduction-band bottom. That study's energy at a charge of +2 isn't plain r²SCAN's, whose self-interaction tends to spread a carrier. The trapped electron's energy is taken from its orbital, as calculated in the same structure without that carrier. Not all of that study's levels are settled.", "At a charge of +3, it has 4 Si at 2.28 Å, where C had 4 Si at 1.89 Å. At a charge of +2, with one unpaired electron, it has 4 Si at 2.26 to 2.47 Å, where C had 4 Si at 1.89 Å. At a charge of 0, with one unpaired electron, it has 4 Si at 2.24 to 2.50 Å, where C had 4 Si at 1.89 Å. At a charge of −1, it has 4 Si at 2.19 to 2.64 Å, where C had 4 Si at 1.89 Å, and 2 Si atoms have moved 0.7 Å away from the defect's site.", "The defect's own relaxation in DD-RSH-CAM gained 0.00 eV at +3, 0.01 eV at +2, 0.01 eV at +1, 0.02 eV at 0 and 0.00 eV at −1. With self-interaction taken out, the study in r²SCAN traps an electron 1.48 eV from the conduction-band bottom, at a charge of +2. Methods can differ by half an eV or more on such a carrier, even on one structure.", "That relaxation includes its change of +0.19 eV from the first supercell to the larger one in r²SCAN, since that cell changed the two charges' energies unequally. Of the first supercell's 0.40 eV, 0.05 eV is the correction for the cell's size, mostly for the ions' polarisation beyond it. The motion and its forces are only those within the cell. By the forces that set off that motion, the phonons' mean energy is 71 meV, and so the Huang–Rhys factor is 8.4. That makes the band 0.48 eV wide at half its height in the cold, and 0.51 eV at 300 K. The two states' parabolas cross 0.73 eV up, which is the classical barrier to capture without light. Any error in DD-RSH-CAM's gap passes into these energies. Stiff modes rule the phonons' mean energy, so the Huang–Rhys factor is a lower bound. This hybrid's light, as it's calculated here, wasn't checked against measurement."]}, "run_times": ["HSE06 single point, with a search for lower states, in our DFT code (96 atoms): 147 s on 8 vCPUs (AMD EPYC).", "HSE06 relaxation, with a search for lower states, in our DFT code (96 atoms): 65 s on 8 vCPUs (AMD EPYC).", "HSE06 band edges of the host in our DFT code, 2 runs (8 atoms): 6 to 9 s each on 16 vCPUs (AMD EPYC).", "HSE06 relaxation of the host's own cell in our DFT code (8 atoms): 11 s on 8 vCPUs (AMD EPYC).", "HSE06 relaxation, with a search for lower states, in our DFT code, 7 runs (96 atoms): 12 to 34 s each on one H200.", "DD-RSH-CAM single point, with a search for lower states, in our DFT code (96 atoms): 237 s on 8 vCPUs (AMD EPYC).", "DD-RSH-CAM relaxation, with a search for lower states, in our DFT code (96 atoms): 75 s on 8 vCPUs (AMD EPYC).", "DD-RSH-CAM band edges of the host in our DFT code, 2 runs (8 atoms): 7 to 9 s each on 16 vCPUs (AMD EPYC).", "DD-RSH-CAM relaxation of the host's own cell in our DFT code (8 atoms): 19 s on 8 vCPUs (AMD EPYC).", "DD-RSH-CAM relaxation, with a search for lower states, in our DFT code, 7 runs (96 atoms): 21 to 46 s each on one H200.", "HSE06 single point, with a search for lower states, in our DFT code (96 atoms): 8 s on one H200.", "DD-RSH-CAM single point, with a search for lower states, in our DFT code (96 atoms): 10 s on one H200.", "HSE06 single point of a reference in our DFT code, 2 runs (2 to 4 atoms): 5 to 16 s each on 8 vCPUs (AMD EPYC).", "r²SCAN single point, with a search for lower states, in our DFT code, 5 runs (96 atoms): 37 to 150 s each on 8 vCPUs (AMD EPYC).", "r²SCAN single point of a reference in our DFT code, 2 runs (2 to 4 atoms): 3 to 4 s each on 8 vCPUs (AMD EPYC).", "G₀W₀ of the host in our DFT code (8 atoms): 7 s on 16 vCPUs (AMD EPYC).", "G₀W₀ of a doped supercell in our DFT code (96 atoms): 36 s on 16 vCPUs (AMD EPYC)."]}